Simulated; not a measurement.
{"formula": "LaZnC", "space_group": "C2/m", "property": "relaxed structure and formation energy", "method": {"name": "r²SCAN", "program": "dft", "known_error": "On alloys and other crystals with few anions or none in our tests, it missed measured formation enthalpies by 0.05 eV per atom and volumes by 1.5% on average. Its competing phases and elements may have used one too. Put on one zero, their energies agreed within 0.13 meV per atom in nine of ten, but about one magnetic run in fifty ended in another state."}, "notes": ["A learned potential took the relaxation's first steps, and DFT finished it. No distortion of lower symmetry was looked for, except any that an order of spins or orbitals brings, so the crystal may be unstable against one.", "The hull is built from a list of measured and predicted phases of these elements, in the same method. Most of those were relaxed by a learned potential and then loosely by DFT, which in a few left the potential's cell as it was.", "The states at the Fermi level are averaged over about 0.1 eV.", "The formation energy is relative to double hcp La, hcp Zn and graphite.", "Our list of phases has no other structure of this formula, so none was compared."], "caution": "Some of these results are doubtful; see the notes after them.", "structure": {"cell": {"a": 7.722, "b": 4.014, "c": 8.134, "beta": 104.44}, "sites": [["La", "4i", 0.0868, 0, 0.302], ["Zn", "4i", 0.3397, 0, 0.0014], ["C", "4i", 0.4158, 0, 0.4583]], "relaxed_in": "r²SCAN", "before_relaxation": {"source": "a calculated one from the Alexandria database", "space_group": "C2/m", "cell": {"a": 7.832, "b": 3.99, "c": 8.144, "beta": 104.3}, "sites": [["La", "4i", 0.092, 0, 0.3071], ["Zn", "4i", 0.342, 0, 0.0047], ["C", "4i", 0.4155, 0, 0.4602]]}}, "values": {"formation_energy_eV_per_atom": -0.336, "energy_above_hull_meV_per_atom": 26, "cohesive_energy_eV_per_atom": 4.67, "band_gap_eV": 0.0, "states_at_fermi_level_per_eV_per_atom": 0.76, "unenhanced_sommerfeld_coefficient_mJ_per_K2_per_mol_of_atoms": 1.79, "density_g_per_cm3": 5.88, "volume_Å3_per_atom": 20.35, "magnetic_order": "ferromagnetic", "kind_of_order_is_decided_in_this_method": false, "net_moment_μB_per_formula_unit": 0.22, "dimensions_of_bonding": 3, "is_polar": false, "nearest_neighbours_Å": {"C–C": 1.31, "Zn–Zn": 2.44, "La–C": 2.54}, "neighbours": {"La": "5 C (1 at 2.54, 2 at 2.80 and 2 at 2.87 Å), 6 Zn at 3.34 to 3.59 Å and 5 La (1 at 3.79, 2 at 4.01 and 2 at 4.09 Å)", "Zn": "3 Zn (2 at 2.44 and 1 at 2.48 Å) and 4 La (2 at 3.34 and 2 at 3.36 Å)", "C": "1 C at 1.31 Å and 5 La (1 at 2.54, 2 at 2.80 and 2 at 2.87 Å)"}, "lowest_mixture_of_other_formulas": [{"formula": "LaZn2", "space_group": "Imma", "share_of_atoms": 0.5, "formation_energy_eV_per_atom": -0.4, "structure_is_from": "the Materials Project"}, {"formula": "LaC2", "space_group": "C2/c", "share_of_atoms": 0.5, "formation_energy_eV_per_atom": -0.324, "structure_is_from": "Alexandria"}], "energy_above_that_mixture_meV_per_atom": 26}, "notes_on_the_results": {"notes": ["Through its 5 C, La shares a face with 1 La, edges with 6 La, and corners with 4 La (La–C–La 107°). That count leaves out Zn.", "The LaC₂ in the mixture lies 2 meV per atom below a measured form, which is in space group I4/mmm (COD 4124622).", "The relaxed crystal is itself among the listed phases, one from Alexandria.", "The magnetic order is undecided, since no order with opposed spins was tried. DFT often gives a metal weak moments that the real one lacks, so this one's may not be real."]}, "run_times": {"relaxation_and_ground_state": ["The learned potential PET-MAD, first guess at the structure, which DFT may not use (6 atoms): 16 s on 4 vCPUs (AMD EPYC).", "r²SCAN single point, 5 runs (6 atoms): from 9 s (288 k-points, spin-polarised, light settings) to 78 s (720 k-points, spin-polarised) on 4 vCPUs, summing to 2.1 min.", "r²SCAN relaxation (6 atoms, 300 k-points, spin-polarised, 6 steps): 36 s on 4 vCPUs (Intel Xeon 6975P-C).", "r²SCAN single point with band energies (6 atoms, 720 k-points, bands at 501 k-points, spin-polarised): 28 s on 16 vCPUs (AMD EPYC).", "Together these used 19 vCPU-minutes."]}}